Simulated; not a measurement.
{"formula": "Y3Os4Si12", "space_group": "Cmce", "property": "electric field gradients and quadrupole couplings", "method": {"name": "r²SCAN", "program": "dft", "known_error": "These runs use's own PAW data, which differ from the ground state's."}, "notes": ["The gradients are for atoms at rest. Vzz is the tensor's principal value of largest size. A coupling is the size of eQVzz/h, for the isotope's tabulated quadrupole moment Q (Stone, IAEA, INDC(NDS)-0833, 2021). A site's number counts its element's sites in the structure's order.", "Spin–orbit coupling is left out, which can move the gradients at and beside Os. In our tests it moved some heavy elements' by next to nothing, and Bi's in Bi₂Se₃ by over half."], "structure": {"cell": {"a": 18.494, "b": 8.134, "c": 8.138}, "sites": [["Y", "4a", 0, 0, 0], ["Y", "8e", 0.25, 0.2478, 0.25], ["Os", "8d", 0.1686, 0, 0], ["Os", "8f", 0, 0.1274, 0.6276], ["Si", "8d", 0.2948, 0, 0], ["Si", "8f", 0, 0.1665, 0.3338], ["Si", "16g", 0.1172, 0.0028, 0.7267], ["Si", "16g", 0.1172, 0.2267, 0.5045]], "relaxed_in": "r²SCAN", "starting_structure": "a calculated one from the Materials Project"}, "values": {"sites": {"Y1": {"Vzz_1e21_V_per_m2": -3.92, "asymmetry": 0.0}, "Y2": {"Vzz_1e21_V_per_m2": 4.19, "asymmetry": 0.09}, "Os1": {"Vzz_1e21_V_per_m2": -9.99, "asymmetry": 0.14, "Vzz_axis": "along a (towards a neighbouring Si)", "isotope": "189Os", "quadrupole_coupling_size_MHz": 208, "highest_NQR_line_MHz": 104}, "Os2": {"Vzz_1e21_V_per_m2": -8.11, "asymmetry": 0.57, "Vzz_axis": "towards a neighbouring Si", "isotope": "189Os", "quadrupole_coupling_size_MHz": 169, "highest_NQR_line_MHz": 88.8}, "Si1": {"Vzz_1e21_V_per_m2": -2.73, "asymmetry": 0.78}, "Si2": {"Vzz_1e21_V_per_m2": -7.23, "asymmetry": 0.65}, "Si3": {"Vzz_1e21_V_per_m2": -4.34, "asymmetry": 0.47}, "Si4": {"Vzz_1e21_V_per_m2": -4.44, "asymmetry": 0.49}}}, "ground_state": {"method": "r²SCAN", "program": "dft", "energy_above_hull_meV_per_atom": 22, "magnetic_order": "none"}, "notes_on_the_results": {"notes": ["By Löwdin's projections in the DFT code, Os1's d orbitals hold 7.33 electrons, and dxy + dx²−y² − (dxz + dyz)/2 − dz² is −0.12, with z along the axis of Vzz; Os2's d orbitals hold 7.34 electrons, and dxy + dx²−y² − (dxz + dyz)/2 − dz² is −0.06, with z along the axis of Vzz. These counts move charge from anions to cations, so they compare only between sites with like neighbours, and to about 0.03 electron. A positive imbalance makes Vzz more positive, but uneven p orbitals, which aren't counted, often outweigh it.", "At Y1, Y2, Si1, Si2, Si3 and Si4, a coarser mesh of k-points may change the gradient by up to a quarter, or by 0.04 × 10²¹ V/m² where it is small.", "We haven't compared a gradient at Os1 and Os2 with measurement, so the known error doesn't cover it."]}, "run_times": {"this_property": ["r²SCAN single point with electric field gradients (38 atoms, 200 k-points): 3.2 min on 4 vCPUs (Intel Xeon).", "r²SCAN single point with electric field gradients on a coarser k-mesh as a check (38 atoms, 90 k-points): 58 s on 4 vCPUs (Intel Xeon).", "r²SCAN single point (38 atoms, 144 k-points): 37 s on 16 vCPUs (AMD EPYC).", "Together these used 27 vCPU-minutes."]}}